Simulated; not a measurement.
{"formula": "BiTeI", "space_group": "P6_3mc", "property": "Bader charges", "method": {"name": "r²SCAN+rVV10, with Bader's analysis of the density", "program": "our DFT code", "known_error": "In our tests on over 100 crystals, our DFT code's and VASP's mean charges of an element differed by 0.01 e in the median, and by about 0.3 e at most, in perchlorates, where our DFT code's match a calculation with all the electrons."}, "notes": ["A Bader charge is not an oxidation state: in a salt it's usually smaller, and in an alloy it also counts how the atoms share the space.", "Our own script averages the atoms' charges, and gives any maximum of the density on a bond between two like atoms of a non-metal or metalloid to those atoms.", "The values leave out spin–orbit coupling.", "The remaining notes are on the crystal's structure and ground state.", "The ground state's two gaps alone don't show whether spin–orbit coupling has inverted the bands.", "Without spin–orbit coupling, the gap in r²SCAN+rVV10 of a compound of Pb, Bi or Po can be far wider than the real one, as it is in PbTe and Bi₂Te₃.", "With spin–orbit coupling a gap in r²SCAN+rVV10 is usually too narrow, unless the bands are inverted, so it needn't be nearer the real one than the gap without."], "structure": {"cell": {"a": 4.354, "c": 14.067}, "sites": [["Bi", "2b", "1/3", "2/3", 0], ["Te", "2b", "1/3", "2/3", 0.3788], ["I", "2a", 0, 0, 0.1494]], "relaxed_in": "r²SCAN+rVV10", "starting_structure": "a guess, made by putting other elements into another crystal's structure, and relaxing or resizing it with learned potentials"}, "values": {"mean_charges_e": {"Bi": 0.9, "Te": -0.43, "I": -0.47}, "mean_basin_volumes_Å3": {"Bi": 26.6, "Te": 43.0, "I": 45.8}}, "ground_state": {"method": "r²SCAN+rVV10", "program": "our DFT code", "energy_above_hull_meV_per_atom": 0, "magnetic_order": "none"}, "run_times": {"this_property": ["Our DFT code, r²SCAN+rVV10 single point with Bader charges (6 atoms, 243 k-points): 28 s on 4 vCPUs (Intel Xeon)."]}}